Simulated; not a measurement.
{"formula": "Ho5Au2Sb", "space_group": "I4/mcm", "property": "electric field gradients and quadrupole couplings", "method": {"name": "r²SCAN", "program": "our DFT code", "known_error": "These runs use's own PAW data, which differ from the ground state's."}, "notes": ["The gradients are for atoms at rest. Vzz is the tensor's principal value of largest size. A coupling is the size of eQVzz/h, for the isotope's tabulated quadrupole moment Q (Stone, IAEA, INDC(NDS)-0833, 2021). A site's number counts its element's sites in the structure's order.", "Spin–orbit coupling is left out, which can move the gradients at and beside Au and Sb. In our tests it moved some heavy elements' by next to nothing, and Bi's in Bi₂Se₃ by over half.", "In our tests on five metals of lanthanides with 4f in the core, each relaxed in both codes, our DFT code's and VASP's gradients at atoms other than the lanthanide and Pt differed by up to a quarter, and small ones and their asymmetries by more.", "Any hyperfine field from the 4f moments of Ho is left out.", "The remaining notes are on the crystal's structure and ground state.", "Ho is calculated as trivalent, with its 4f electrons held in the core, so their moment and levels are left out. Its PAW file is pslibrary's, regenerated with an added f projector that was set by agreement with VASP.", "The ground state's values with spin–orbit coupling are our DFT code's without it, plus the changes that VASP finds in r²SCAN, since our DFT code can't add it with our PAW files that hold 4f electrons in the core."], "caution": "Some of these results are doubtful; see the notes after them.", "values": {"sites": {"Ho1": {"Vzz_1e21_V_per_m2": null}, "Ho2": {"Vzz_1e21_V_per_m2": null}, "Au": {"Vzz_1e21_V_per_m2": -16.7, "asymmetry": 0.7, "Vzz_axis": "at right angles to c", "isotope": "197Au", "quadrupole_coupling_size_MHz": 220, "highest_NQR_line_MHz": 119}, "Sb": {"Vzz_1e21_V_per_m2": -5.83, "asymmetry": 0.0, "isotope": "121Sb", "quadrupole_coupling_size_MHz": 76.5, "highest_NQR_line_MHz": 23.0}}}, "structure": {"cell": {"a": 8.001, "c": 12.876}, "sites": [["Ho", "4c", 0, 0, 0], ["Ho", "16l", 0.1553, 0.6553, 0.142], ["Au", "8h", 0.3627, 0.8627, 0], ["Sb", "4a", 0, 0, 0.25]], "relaxed_in": "r²SCAN", "starting_structure": "a calculated one from the Materials Project"}, "ground_state": {"method": "r²SCAN", "program": "our DFT code", "energy_above_hull_meV_per_atom": null, "magnetic_order_without_4f_moments": "none"}, "notes_on_the_results": {"notes": ["In 10²¹ V/m², Vzz comes out as +17.9 (asymmetry 0.00) at Ho1 and −5.84 (asymmetry 0.15) at Ho2. That isn't given as a value, since the 4f electrons are frozen as a round shell, which leaves out their own gradient.", "By Löwdin's projections in our DFT code, Au's d orbitals hold 9.49 electrons, and dxy + dx²−y² − (dxz + dyz)/2 − dz² is +0.02, with z along the axis of Vzz. These counts move charge from anions to cations, so they compare only between sites with like neighbours, and to about 0.03 electron. A positive imbalance makes Vzz more positive, but uneven p orbitals, which aren't counted, often outweigh it.", "The gradient at Au is less sure than the known error says. Those of linear gold(I) were 11 to 38% too small, and those of square-planar gold(III) up to 1.9 mm/s off, most of all where the measured one is near zero.", "At Sb, a coarser mesh of k-points may change the gradient by up to a quarter, or by 0.04 × 10²¹ V/m² where it is small.", "The remaining notes are on the crystal's structure and ground state.", "We don't give the energy above the hull, which is in doubt."]}, "run_times": {"this_property": ["Our DFT code, r²SCAN single point with electric field gradients (16 atoms, 8×8×8 k-mesh): 2.3 min on 4 vCPUs (Intel Xeon).", "Our DFT code, r²SCAN single point with electric field gradients on a coarser k-mesh as a check (16 atoms, 6×6×6 k-mesh): 43 s on 4 vCPUs (Intel Xeon).", "Our DFT code, r²SCAN single point (16 atoms, 6×6×6 k-mesh): 58 s on 4 vCPUs (AMD EPYC).", "Together these used 16 vCPU-minutes."]}}